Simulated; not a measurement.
{"formula": "CaInGaSn", "space_group": "Pmmm", "property": "optical response and colour of a metal", "method": {"name": "r²SCAN", "program": "dft", "known_error": "In our tests on 21 metals, its reflectance near 633 nm missed the measured one by 4 percentage points in the median, but by 19 to 28 in copper, TiN and AuAl₂, and in an earlier test by 38 in VN."}, "notes": ["The spectrum is that of independent particles, without local fields or spin–orbit coupling. The free electrons' damping isn't calculated, but taken as 0.1 eV. The transitions between bands are smeared by 0.1 eV, and their lifetimes, which would smooth peaks and dips, are left out.", "A reflectance is a flat surface's at normal incidence, and the colour is that of its mirror reflection in daylight. They and ε are means over polarisations. The film is free-standing and has that mean ε, and the sunlight is AM1.5G. The sphere is far smaller than the wavelength, and a value for a range is a mean over photon energy.", "The lowest plasmon is taken as the first energy at which ε₁ rises through zero with an ε₂ under 2, or under 5 if that zero is sharp. The strongest peak of energy loss can lie far higher. Over 8 eV ε₁ often grazes zero, so the plasmon can be many eV wide, and another zero could have counted. Its energy hasn't been tested against measurement.", "The remaining notes are on the crystal's structure and ground state.", "r²SCAN puts grey tin, the reference for Sn, about 0.1 eV per atom too far below white tin, the metal (against the real difference in Mehl et al., arXiv:2010.07168). So a metal's formation energy can be about 0.1 eV too high for each Sn atom, as our fit to measured intermetallics also finds, with a wide scatter. That changes its energy above the hull only where elemental Sn is a competing phase."], "values": {"unscreened_plasma_energy_of_free_electrons_eV": 7.29, "least_unscreened_plasma_energy_over_polarisations_eV": 6.42, "polarisation_of_plasmon_and_onset": "along a", "lowest_plasmon_eV": 12.72, "interband_onset_eV": null, "reflectance_percent": {"450 nm": 76, "550 nm": 77, "633 nm": 79, "650 nm": 79}, "permittivity_at_633_nm": {"ε1": -24, "ε2": 19}, "interband_ε2": {"0.5 eV": 139, "0.75 eV": 55, "1 eV": 35, "1.25 eV": 31, "1.5 eV": 25, "2 eV": 17, "3 eV": 7.3, "5 eV": 4.6}, "plasmonic_quality_−ε1/ε2_at_633_nm": 1.2, "colour_CIELAB": {"L*": 90, "a*": 1, "b*": 1, "C*": 1}, "sunlight_absorbed_by_an_opaque_piece_percent": 19, "daylight_through_a_10_nm_film_percent": 20, "width_of_hyperbolic_range_eV": 0.0, "absorption_of_a_small_sphere_in_water_um2_per_um3": {"400 to 700 nm": 11, "700 to 1350 nm": 2.4}, "mean_interband_ε2_from_800_to_2500_nm": 48}, "structure": {"cell": {"a": 4.425, "b": 4.627, "c": 4.733}, "sites": [["Ca", "1a", 0, 0, 0], ["In", "1g", 0, 0.5, 0.5], ["Ga", "1f", 0.5, 0.5, 0], ["Sn", "1d", 0.5, 0, 0.5]], "relaxed_in": "r²SCAN", "starting_structure": "a calculated one from the Alexandria database"}, "ground_state": {"method": "r²SCAN", "program": "dft", "energy_above_hull_meV_per_atom": 109, "magnetic_order": "none"}, "notes_on_the_results": {"notes": ["The free electrons' plasma energy is 7.29 eV (8.0 along a, 7.4 along b and 6.4 along c). The plasmon is given for light polarised along a, where the crystal conducts best. With the transitions between bands, the lowest plasmon lies at 12.72 eV, where that polarisation's ε₁ rises through zero and ε₂, with the free electrons' part, is 0.14.", "For light polarised along a, the ε₂ of the transitions between bands is already over 1 at 0.3 eV, the lowest energy that is looked at, so no onset is given. A clear window, in which it stays under 1 just above the plasmon, is looked for only where the plasmon lies under 5 eV.", "At 633 nm, depending on the polarisation, it reflects 77% along a, 81% along b and 79% along c, a contrast of 4 points.", "The absorption of a small sphere of it in water has no strong, clear peak between 0.5 and 5 eV, but rises to 114 μm² per μm³ by 5 eV. The sphere's plasmon needs ε₁ near −3.5 and a small ε₂."]}, "run_times": {"this_property": ["r²SCAN single point with independent-particle optics (4 atoms, 588 k-points, 294-point k-mesh for the optics, 59 bands, k·p interpolation between the k-points): 40 s on 4 vCPUs (AMD EPYC)."]}}